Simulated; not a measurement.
{"formula": "Ti3Mn", "space_group": "Immm", "property": "plasma frequency and Fermi velocity", "method": {"name": "r²SCAN", "program": "The DFT code and BoltzTraP2 26.3.1", "known_error": "In our tests on 28 metals, its plasma frequencies missed the measured ones by 13% in the median and were mostly too high, most of all in the magnets Fe and FeSn, at 1.7 and 2.6 times the measured."}, "notes": ["BoltzTraP2 interpolated the bands from 520 irreducible k-points. The sums over the Fermi surface are at 300 K, without spin–orbit coupling. The plasma frequency is Drude's, unscreened. All electrons are taken to have one mean free path λ, which isn't calculated. Correlations that make electrons heavier are left out."], "structure": {"cell": {"a": 3.047, "b": 4.441, "c": 8.956}, "sites": [["Ti", "2a", 0, 0, 0], ["Ti", "4j", 0.5, 0, 0.2868], ["Mn", "2c", 0.5, 0.5, 0]], "relaxed_in": "r²SCAN", "starting_structure": "a calculated one from the Alexandria database"}, "values": {"plasma_frequency_eV": 3.87, "rms_fermi_velocity_1e5_m_per_s": 3.66, "resistivity_times_mean_free_path_1e-16_ohm_m2": 12.9, "lowest_plasma_frequency_eV": 3.44, "highest_plasma_frequency_eV": 4.38, "resistivity_times_mean_free_path_along_best_axis_1e-16_ohm_m2": 9.9, "resistivity_times_mean_free_path_along_worst_axis_1e-16_ohm_m2": 17.2}, "ground_state": {"method": "r²SCAN", "program": "dft", "energy_above_hull_meV_per_atom": 2, "magnetic_order": "none"}, "notes_on_the_results": {"notes": ["The plasma frequency is 4.38 eV along a, 3.73 along c and 3.44 along b, with a root mean square of 3.87. On their own k-mesh, these sums have 0.65 states per eV and atom at the Fermi level.", "The resistivity times λ is 9.90 × 10⁻¹⁶ Ω m² along a, 13.8 along c and 17.2 along b, with a harmonic mean of 12.9."]}, "run_times": {"this_property": ["r²SCAN single point with band energies, 3 runs (4 atoms, 960 k-points): from 12 s (bands at 210 k-points) to 19 s (bands at 520 k-points) on 4 vCPUs (AMD EPYC), summing to 47 s.", "BoltzTraP2, band interpolation and Boltzmann transport, 2 runs (4 atoms, 5 bands): 5 s (210 irreducible k-points) and 5 s (520 irreducible k-points) on 4 vCPUs (Intel Xeon).", "Together these used 3.8 vCPU-minutes."]}}